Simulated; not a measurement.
{"formula": "Be2SnGeP4", "space_group": "I-4", "property": "point defect", "of": {"defect": "Ge on Sn's site"}, "method": {"name": "HSE06 supercell at one k-point, with the atoms held where r²SCAN left them after a search in PBEsol, and corrected for its size", "program": "VASP 6.6.1, with our DFT code for the band gap and the permittivities, and pydefect 0.10.1 for the correction"}, "notes": ["Charges from +2 to −2 were calculated, in a supercell of 48 atoms whose images lie 9.9 Å apart. There, at one mean-value k-point, away from Γ, VASP relaxed 14 defect structures with PBEsol, and then, with r²SCAN, the best at each charge that the defect held. A relaxation stops, often at its first step in the second functional, once it is predicted to gain under 4 meV more in the first or 8 meV in the second, and that gain is counted. One that runs out of steps may have up to 50 meV left. The size correction (after Kumagai and Oba) uses a static permittivity of 11.3 to 11.4 by axis.", "An electron that might trap itself beside it wasn't sought. Only the nearest neighbours are listed, so longer bonds may be left out.", "The remaining notes are on the crystal's structure and ground state.", "The gap in r²SCAN is typically 20 to 30% too narrow, by our tests."], "structure": {"cell": {"a": 5.298, "c": 10.646}, "sites": [["Be", "2a", 0, 0, 0], ["Be", "2c", 0, 0.5, 0.25], ["Sn", "2b", 0, 0, 0.5], ["Ge", "2d", 0, 0.5, 0.75], ["P", "8g", 0.2121, 0.235, 0.1302]], "relaxed_in": "r²SCAN", "starting_structure": "a calculated one from the Open Quantum Materials Database"}, "values": {"host_band_gap_eV": 1.63, "stable_charges": [0], "transition_levels": []}, "ground_state": {"method": "r²SCAN", "program": "our DFT code", "energy_above_hull_meV_per_atom": 15, "magnetic_order": "none"}, "notes_on_the_results": {"notes": ["VASP then ran HSE06 on one of the defect's structures and on the perfect cell, with the atoms held. Those are the states that were stable in r²SCAN or might become so, and the hybrid hasn't tested any other charge. The valence-band top is the perfect cell's highest level, moved by r²SCAN's step from its k-point to the true top, and the gap of 1.6 eV is HSE06's by our DFT code. These values leave out spin–orbit coupling, which narrows the ground state's gap by 0.03 eV.", "The defect is neutral at every Fermi level, with no level found in the gap. No positive state was found to be stable in the gap. No negative state was found to be stable in the gap.", "Counting from the valence-band top, the study from r²SCAN's energies, in the same gap, has no level in the gap.", "At a charge of 0, it has 4 P at 2.35 Å, where Sn had 4 P at 2.49 Å."], "on_the_method": {"known_error": "This sort of defect wasn't checked systematically, but donors' levels deeper than 0.1 eV were 0.3 eV from measured ones on average, and anion vacancies' 0.5 eV."}}, "run_times": {"this_property": ["Our DFT code, r²SCAN single point (8 atoms, 75 k-points): 8 s on 4 vCPUs (Intel Xeon Platinum 8259CL).", "Our DFT code, HSE06 single point with band energies, 2 runs (8 atoms, 5×5×5 k-mesh): 53 s (bands at 1 k-point) and 65 s (bands at 3 k-points) on 16 vCPUs (Intel Xeon).", "Our DFT code, r²SCAN single point with band energies (8 atoms, 128 k-points, bands at 4 k-points): 6 s on 4 vCPUs (AMD EPYC).", "Our DFT code, r²SCAN DFPT Γ-point phonons, permittivity and Born charges with their ground state (8 atoms, 144 k-points, further k-points of its own for the field's response): 26 s on 16 vCPUs (AMD EPYC).", "pydefect, finite-size charge corrections, 11 runs: 2 to 3 s each on 4 vCPUs (AMD EPYC), summing to 26 s.", "Its runs, timed or not, include those on the perfect crystal, and the semilocal search for the defect's structures."]}}